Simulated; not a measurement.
{"formula": "ScHfPd2", "space_group": "P4/mmm", "property": "optical response and colour of a metal", "method": {"name": "r²SCAN", "program": "dft", "known_error": "In our tests on 21 metals, its reflectance near 633 nm missed the measured one by 4 percentage points in the median, but by 19 to 28 in copper, TiN and AuAl₂, and in an earlier test by 38 in VN."}, "notes": ["The spectrum is that of independent particles, without local fields or spin–orbit coupling. The free electrons' damping isn't calculated, but taken as 0.1 eV. The transitions between bands are smeared by 0.1 eV, and their lifetimes, which would smooth peaks and dips, are left out.", "A reflectance is a flat surface's at normal incidence, and the colour is that of its mirror reflection in daylight. They and ε are means over polarisations. The film is free-standing and has that mean ε, and the sunlight is AM1.5G. The sphere is far smaller than the wavelength, and a value for a range is a mean over photon energy. The dip is the lowest clear local minimum from 390 to 750 nm, and its place is only rough.", "The lowest plasmon is taken as the first energy at which ε₁ rises through zero with an ε₂ under 2, or under 5 if that zero is sharp. The strongest peak of energy loss can lie far higher. Over 8 eV ε₁ often grazes zero, so the plasmon can be many eV wide, and another zero could have counted. Its energy hasn't been tested against measurement."], "structure": {"cell": {"a": 4.71, "c": 3.249}, "sites": [["Sc", "1a", 0, 0, 0], ["Hf", "1c", 0.5, 0.5, 0], ["Pd", "2e", 0, 0.5, 0.5]], "relaxed_in": "r²SCAN", "starting_structure": "a calculated one from the Alexandria database"}, "values": {"unscreened_plasma_energy_of_free_electrons_eV": 6.17, "least_unscreened_plasma_energy_over_polarisations_eV": 6.03, "polarisation_of_plasmon_and_onset": "none, as they are those of the mean ε", "lowest_plasmon_eV": 11.62, "interband_onset_eV": null, "reflectance_percent": {"450 nm": 21, "550 nm": 47, "633 nm": 62, "650 nm": 64}, "permittivity_at_633_nm": {"ε1": -6.5, "ε2": 6.9}, "dip_in_reflectance": {"wavelength_nm": 430, "reflectance_percent": 19}, "interband_ε2": {"0.5 eV": 48, "0.75 eV": 22, "1 eV": 14, "1.25 eV": 13, "1.5 eV": 9.0, "2 eV": 6.1, "3 eV": 3.8, "5 eV": 13}, "plasmonic_quality_−ε1/ε2_at_633_nm": 0.95, "colour_CIELAB": {"L*": 75, "a*": 6, "b*": 33, "C*": 33}, "sunlight_absorbed_by_an_opaque_piece_percent": 37, "daylight_through_a_10_nm_film_percent": 57, "width_of_hyperbolic_range_eV": 0.0, "absorption_of_a_small_sphere_in_water_um2_per_um3": {"400 to 700 nm": 31, "700 to 1350 nm": 5.8}, "mean_interband_ε2_from_800_to_2500_nm": 18}, "ground_state": {"method": "r²SCAN", "program": "dft", "energy_above_hull_meV_per_atom": 45, "magnetic_order": "none"}, "notes_on_the_results": {"notes": ["The free electrons' plasma energy is 6.17 eV (6.0 across c and 6.4 along c). The mean ε₁ first rises through zero at 2.54 eV, but with an ε₂ of 4.6 that is too damped to count as a plasmon. With such a loss a zero counts only if its width is under a fifth of its energy, and this one's width is 1.37 eV. The lowest zero that is sharp, or has little loss, is the plasmon at 11.62 eV.", "Up to 8 eV, the mean ε₂ of the transitions between bands has a local peak of 16 at 4.6 eV. It is already over 1 at 0.3 eV, the lowest energy that is looked at, so no onset is given. A clear window, in which it stays under 1 just above the plasmon, is looked for only where the plasmon lies under 5 eV.", "Between 0.5 and 5 eV, a small sphere of it in water absorbs with its most prominent peak at 2.27 eV, where its cross-section for each volume is 48 μm² per μm³ and ε is −2.7 + 4.6i for the polarisation that absorbs most. The sphere's plasmon needs ε₁ near −3.5 and a small ε₂.", "From 4.69 eV to 4.99 eV, ε₁ is negative for one polarisation and positive for another. But to count as hyperbolic it has to be larger in size than ε₂ in both, and no such range is 0.05 eV wide. Within that stretch it comes nearest at 4.84 eV, where ε is 1.6 + 15i across c and −1.5 + 13i along c."]}, "run_times": {"this_property": ["r²SCAN single point with independent-particle optics (4 atoms, 800 k-points, 200-point k-mesh for the optics, 81 bands, k·p interpolation between the k-points): 34 s on 4 vCPUs (AMD EPYC)."]}}